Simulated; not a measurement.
{"formula": "PuSi2", "space_group": "I4_1/amd", "property": "plasma frequency and Fermi velocity", "method": {"name": "r²SCAN", "program": "The DFT code and BoltzTraP2 26.3.1", "known_error": "In our tests on 28 metals, its plasma frequencies missed the measured ones by 13% in the median and were mostly too high, most of all in the magnets Fe and FeSn, at 1.7 and 2.6 times the measured."}, "notes": ["BoltzTraP2 interpolated the bands from 1828 irreducible k-points. The sums over the Fermi surface are at 300 K, without spin–orbit coupling, averaged over magnetic domains. The plasma frequency is Drude's, unscreened. All electrons are taken to have one mean free path λ, which isn't calculated. Correlations that make electrons heavier are left out.", "In reality an actinide's 5f bands are much changed by spin–orbit coupling and by correlation, which are left out, so these figures are only a rough guide wherever those bands reach the Fermi level.", "These are the figures of the magnetic order that is given, and can change much with that order.", "The remaining notes are on the crystal's structure and ground state.", "A real form can lie above another if it is made at high pressure or temperature. DFT can also misrank two forms, as r²SCAN puts rutile above anatase, and hcp Co above bcc.", "A partly filled 5f shell has several states in r²SCAN, and a calculation can end in one that is up to 0.1 eV per atom above the lowest, with another gap and another ranking of the magnetic orders. In our tests, r²SCAN's volumes for metals with moments on plutonium ran from 6% too small to 10% too large.", "The ground state's moments on plutonium are the spins alone, without the orbital moments that spin–orbit coupling brings. The real moments on plutonium, and their order, may be quite different, and in many such metals they vanish.", "DFT can miss strong correlation in the 5f bands of plutonium, so the real states at the Fermi level may be quite different.", "r²SCAN can give a metal moments that are too large, or that the real one lacks, and can choose the wrong order."], "caution": "The crystal's structure or ground state is in some doubt; see the notes after the results.", "values": {"plasma_frequency_eV": 2.0, "rms_fermi_velocity_1e5_m_per_s": 2.62, "resistivity_times_mean_free_path_1e-16_ohm_m2": 35.4, "lowest_plasma_frequency_eV": 1.55, "highest_plasma_frequency_eV": 2.67, "resistivity_times_mean_free_path_along_best_axis_1e-16_ohm_m2": 20.9, "resistivity_times_mean_free_path_along_worst_axis_1e-16_ohm_m2": 54.4}, "structure": {"origin_choice": 2, "cell": {"a": 4.029, "c": 13.968}, "sites": [["Pu", "4a", 0, 0.75, 0.125], ["Si", "8e", 0, 0.25, 0.292]], "relaxed_in": "r²SCAN", "starting_structure": "a measured one from the Crystallography Open Database"}, "ground_state": {"method": "r²SCAN", "program": "dft", "energy_above_hull_meV_per_atom": 21, "magnetic_order": "antiferromagnetic"}, "notes_on_the_results": {"notes": ["The plasma frequency is 1.55 eV in the ab plane and 2.67 along c, with a root mean square of 2.00. On their own k-mesh, these sums have 0.42 states per eV and atom at the Fermi level.", "The resistivity times λ is 54.4 × 10⁻¹⁶ Ω m² in the ab plane and 20.9 along c, with a harmonic mean of 35.4.", "The remaining notes are on the crystal's structure and ground state.", "Its volume ends 5% larger than in the measured structure from which it began, which is beyond the usual error.", "The crystal lies 21 meV per atom above another structure of this formula, one from the Materials Project in space group P6/mmm.", "In its magnetic order, a distortion strains the crystal by up to 0.5%, which is averaged out in the structure that is given.", "Spin–orbit coupling takes the ground state's density of states at the Fermi level from 0.47 to 0.96 per eV per atom. So large a change may come from a sharp peak, and is then unreliable."]}, "run_times": {"this_property": ["r²SCAN single point with band energies, 9 runs (12 atoms, 432 k-points, spin-polarised): from 61 s (bands at 109 k-points) to 2.1 min (bands at 609 k-points) on 16 vCPUs (AMD EPYC), summing to 13 min.", "BoltzTraP2, band interpolation and Boltzmann transport, 4 runs (12 atoms, 20 bands): from 5 s (109 irreducible k-points) to 18 s (1,828 irreducible k-points) on 4 vCPUs (Intel Xeon), summing to 36 s.", "Together these used 3.4 vCPU-hours."]}}